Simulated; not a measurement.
{"formula": "ZnS", "space_group": "P6_3mc", "property": "the elastic constants, and the bulk, shear and Young's moduli", "method": {"name": "small strains, starting from the crystal as relaxed in MS2", "program": "VASP 6.6.1", "run_in": "MS2", "as_run": ["VASP strained the relaxed crystal, in MS2."], "in_general": "The cell is strained slightly along each independent direction, its atoms are relaxed, and the elastic constants are read from the stresses, in the ground state's own method and magnetic order. The moduli are Hill's means for a dense polycrystal at 0 K. They say how a perfect crystal gives at first, and nothing of when it yields or breaks. Our DFT code, VASP or ABINIT gives the forces and stresses, and our own scripts fit the constants to them. Outside our DFT code they also relax the atoms, and they correct VASP's stress for its cutoff."}, "notes": ["VASP strained the relaxed crystal, in MS2."], "values": {"bulk_modulus_in_GPa": 80, "shear_modulus_in_GPa": 35, "Young's_modulus_in_GPa": 91}, "structure": {"cell": {"a": 3.801, "c": 6.232}, "sites": [["Zn", "2b", "1/3", "2/3", 0], ["S", "2b", "1/3", "2/3", 0.3743]], "relaxed_in": "MS2", "starting_structure": "a measured one from the Crystallography Open Database"}, "notes_on_the_results": {"notes": ["Elastic constants in GPa (atoms relaxed under strains of about 1%, x along a and y in the plane of a and b): C₁₁ = 129, C₁₂ = 61.6, C₁₃ = 47.6, C₃₃ = 152, C₄₄ = 29.1.", "A polycrystal, by Hill's mean: bulk modulus 80.5 GPa, shear modulus 34.6 GPa, Young's modulus 90.8 GPa, Poisson's ratio 0.31."]}, "run_times": {"this_calculation": ["The learned potential PET-OMat, finite-difference Hessian to precondition DFT's relaxation, 4 runs (4 atoms): 7 to 9 s each on 4 vCPUs (AMD EPYC), summing to 33 s.", "VASP, MS2 relaxation in a fixed cell for the elastic constants, 2 runs (4 atoms, 320 k-points): 85 s (2 steps) and 2.2 min (3 steps) on 4 vCPUs (Intel Xeon).", "VASP, MS2 relaxation in a fixed cell for the elastic constants, 2 runs (4 atoms, 320 k-points): 1.8 min (2 steps) and 2.8 min (3 steps) on 16 vCPUs.", "Together these used 89 vCPU-minutes."]}}